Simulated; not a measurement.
{"formula": "ZrRh4Zn2Ge", "space_group": "P4/mmm", "property": "Bader charges", "method": {"name": "r²SCAN, with Bader's analysis of the density", "program": "our DFT code", "known_error": "In our tests on over 100 crystals, our DFT code's and VASP's mean charges of an element differed by 0.01 e in the median, and by about 0.3 e at most, in perchlorates, where our DFT code's match a calculation with all the electrons."}, "notes": ["Sites are numbered by element in the order of the structure's list, and are given only where an element's atoms differ by 0.05 e or more.", "A Bader charge is not an oxidation state: in a salt it's usually smaller, and in an alloy it also counts how the atoms share the space.", "Our own script averages the atoms' charges, and gives any maximum of the density on a bond between two like atoms of a non-metal or metalloid to those atoms.", "Electrons between the atoms, as in an electride, count as an atom's unless the density has a maximum there."], "values": {"mean_charges_e": {"Zr": 1.73, "Rh": -0.71, "Zn": 0.36, "Ge": 0.39}, "charges_of_unlike_sites_e": {"Zn1": 0.5, "Zn2": 0.21}, "mean_basin_volumes_Å3": {"Zr": 12.1, "Rh": 16.9, "Zn": 11.2, "Ge": 12.6}}, "structure": {"cell": {"a": 4.214, "c": 6.46}, "sites": [["Zr", "1a", 0, 0, 0], ["Rh", "4i", 0, 0.5, 0.2684], ["Zn", "1b", 0, 0, 0.5], ["Zn", "1c", 0.5, 0.5, 0], ["Ge", "1d", 0.5, 0.5, 0.5]], "relaxed_in": "r²SCAN", "starting_structure": "a calculated one from the Open Quantum Materials Database"}, "ground_state": {"method": "r²SCAN", "program": "our DFT code", "energy_above_hull_meV_per_atom": 0, "magnetic_order": "none"}, "run_times": {"this_property": ["Our DFT code, r²SCAN single point with Bader charges (8 atoms, 720 k-points): 29 s on 4 vCPUs (AMD EPYC)."]}}